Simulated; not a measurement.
{"formula": "Zr3SiO8", "space_group": "I-42m", "property": "point defect", "of": {"defect": "interstitial H"}, "method": {"name": "r²SCAN supercell at one k-point, searched from several starting structures in PBEsol, corrected for its size, and set against HSE06's band edges", "program": "VASP 6.6.1, with our DFT code for the band edges and the permittivity, and pydefect 0.10.1 for the correction", "known_error": "Hydrogen's levels were 0.07 eV from measured ones on average in eight semiconductors, though in wide gaps it came out deep where a shallow state is also seen; formation energies were 0.5 eV off for Schottky and Frenkel pairs, nearly all in halides, and a like calculation of neutral oxygen vacancies was 0.8 eV off."}, "notes": ["Charges from +1 to −3 were calculated, in a supercell of 96 atoms whose images lie 9.9 Å apart. There, at one mean-value k-point, away from Γ, VASP relaxed 17 defect structures with PBEsol, and then, with r²SCAN, the best at each charge that the defect held. A relaxation stops, often at its first step in the second functional, once it is predicted to gain under 4 meV more in the first or 8 meV in the second, and that gain is counted. One that runs out of steps may have up to 50 meV left. The size correction (after Kumagai and Oba) uses a static permittivity of 16 to 24 by axis.", "Only its likeliest places were calculated, so a lower one may have been missed. Only the nearest neighbours are listed, so longer bonds may be left out. HSE06 often makes so wide a gap too narrow, by a few tenths of an eV or, in the widest, by over 2 eV, so levels may lie further from one edge or both than is given, and one just inside the true gap may be missed. The edges' error also passes into the formation energies of charged states, and of those with a shallow or localised carrier.", "The remaining notes are on the crystal's structure and ground state.", "The gap in r²SCAN is typically 20 to 30% too narrow, by our tests."], "caution": "Some of these results are doubtful; see the notes after them.", "values": {"host_band_gap_eV": 5.66, "stable_charges": [1, -1], "transition_levels": [{"charges": "+1/-1", "above_valence_band_eV": 4.13, "below_conduction_band_eV": 1.52}], "formation_energy_with_fermi_level_at_valence_band_top_eV": {"+1": -1.7, "-1": 6.56}, "formation_energy_with_fermi_level_in_mid_gap_eV": 1.13, "growth_for_these_energies": {"favours_the_defect": "most", "chemical_potentials_from_elements_at_0_K_eV": {"H": -0.71}, "in_equilibrium_with": ["H₂ gas at 1000 K and 1 bar"]}}, "structure": {"cell": {"a": 4.966, "c": 10.455}, "sites": [["Zr", "2a", 0, 0, 0], ["Zr", "4d", 0, 0.5, 0.25], ["Si", "2b", 0, 0, 0.5], ["O", "8i", 0.1893, 0.1893, 0.1613], ["O", "8i", 0.201, 0.201, 0.4161]], "relaxed_in": "r²SCAN", "starting_structure": "a calculated one from the Open Quantum Materials Database"}, "ground_state": {"method": "r²SCAN", "program": "our DFT code", "energy_above_hull_meV_per_atom": 47, "magnetic_order": "none"}, "notes_on_the_results": {"notes": ["Aligned by the mean electrostatic potential, HSE06's valence-band top lies 0.76 eV below r²SCAN's, and its conduction-band bottom 0.37 eV above r²SCAN's, whose gap is 4.53 eV with the supercell's settings. Unless it is said below, a deep level stays put while those edges move, so its depth changes by that edge's shift.", "The level (+1/−1) takes more than one electron at once (negative U), and there the charge 0 lies 0.73 eV higher with its electron self-trapped (and its self-interaction taken out).", "At a charge of +1, it has 1 O at 1.04 Å. At a charge of −1, it has 2 Zr at 1.82 Å and 3 O at 2.03 to 2.08 Å.", "These further numbers aren't settled. The distortion that traps the electron costs 0.81 eV, so that its light would peak at 4.05 eV.", "With the Fermi level at the valence-band top, the formation energy is 3.16 eV at a charge of 0. By these runs that charge is never stable.", "H₂ is taken as no richer than at 1000 K and 1 bar, and all else is at 0 K. Steam and hydrogen's other gaseous compounds are counted only as solids at 0 K, so in a crystal that hydrogen reduces easily the true formation energy is higher. With the Fermi level less than 1.70 eV above the valence-band top its energy is below zero, so it would form until it had pushed the Fermi level back."]}, "run_times": {"this_property": ["Our DFT code, r²SCAN single point (12 atoms, 75 k-points): 5 s on 4 vCPUs (Intel Xeon 6975P-C).", "Our DFT code, HSE06 single point with band energies (12 atoms, 75 k-points, bands at 4 k-points): 84 s on 16 vCPUs (AMD EPYC).", "Our DFT code, r²SCAN single point with band energies (12 atoms, 147 k-points, bands at 4 k-points): 6 s on 4 vCPUs (Intel Xeon 6975P-C).", "Our DFT code, r²SCAN DFPT Γ-point phonons, permittivity and Born charges with their ground state (12 atoms, 75 k-points, further k-points of its own for the field's response): 13 s on 16 vCPUs (AMD EPYC).", "pydefect, finite-size charge corrections, 25 runs: 2 to 4 s each on 4 vCPUs, summing to 70 s.", "Its runs, timed or not, include those on the perfect crystal, and any on an element, but not those behind its hull of competing phases."]}}